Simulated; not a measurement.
{"formula": "NaRa2NpO6", "space_group": "Fm-3m", "property": "spin–orbit splittings at the band edges", "method": {"name": "r²SCAN with spin–orbit coupling", "program": "dft", "known_error": "In our tests on 11 semiconductors with no atom heavier than tellurium, r²SCAN's split-off energies were typically 5% under the measured ones (in Carrier and Wei, arXiv:cond-mat/0403409), while its gaps are usually too narrow, and its spin splittings have had only one test against measurement (Sakano et al., arXiv:1205.3005)."}, "notes": ["The bands, and so the gap, were made self-consistent with spin–orbit coupling, with no atom moved.", "The crystal has an inversion, which with time reversal keeps every level twofold, so no band's spins are split.", "The remaining notes are on the crystal's structure and ground state.", "Nearly all the compounds of Ra from which the hull is built are copies of like elements' compounds, so a missing competing phase is likelier than usual.", "Where empty 5f levels set the gap, that in r²SCAN can be far narrower than a hybrid functional's, and we haven't tested it against measurement.", "With spin–orbit coupling a gap in r²SCAN is usually too narrow, so it needn't be nearer the real one than the gap without."], "structure": {"cell": {"a": 8.684}, "sites": [["Na", "4a", 0, 0, 0], ["Ra", "8c", 0.25, 0.25, 0.25], ["Np", "4b", 0.5, 0.5, 0.5], ["O", "24e", 0.2684, 0, 0]], "relaxed_in": "r²SCAN", "starting_structure": "a guess, made by putting other elements into another crystal's structure, with its cell estimated from like compounds, by learned potentials and a fit to DFT's volumes"}, "values": {"r²SCAN_gap_without_the_coupling_eV": 1.33, "r²SCAN_gap_with_the_coupling_eV": 0.95, "valence_top_at": "L", "conduction_bottom_at": "L", "valence_spin_splitting_meV": 0, "valence_spin_splitting_coefficient_α_eV_Å": 0, "conduction_spin_splitting_meV": 0, "conduction_spin_splitting_coefficient_α_eV_Å": 0}, "ground_state": {"method": "r²SCAN", "program": "dft", "energy_above_hull_meV_per_atom": 0, "magnetic_order": "none"}, "notes_on_the_results": {"notes": ["Without the coupling, neither edge is a threefold level that lies clear of the other bands, so no split-off energy is given."]}, "run_times": {"this_property": ["r²SCAN+SOC single point with band energies (10 atoms, 4×4×4 k-mesh, with a search for the band edges over many further k-points): 30 s on 16 vCPUs (AMD EPYC)."]}}